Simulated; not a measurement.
{"formula": "CsAcTiO4", "space_group": "P2_1/m", "property": "orbital make-up of the electronic states", "method": {"name": "r²SCAN, with Löwdin's projections of the states", "program": "our DFT code", "known_error": "In our tests on 61 crystals, our DFT code and VASP agreed within 0.05 eV on a centre and 1 point on a share nine times in ten, but another choice of orbitals often changes a share by 10 to 60% of itself, and typically moves a centre by 0.1 eV, or by 0.3 for an early metal's d and 0.7 for a metal's p."}, "notes": ["Our DFT code projects the states on free atoms' orbitals, made orthogonal by Löwdin's method, and our own script averages over energy, so counts and shares are approximate.", "A shell's centre is the mean energy of the middle 80% of its filled states, over all its element's atoms, and its marks are the means around their 10% and 90% points. Its count includes its share of the bonds, so a formally empty shell has one too.", "What a shell has below the lowest energy that is counted, as in the 2s bands of N, O and F, is left out, so its count can be short.", "Energies are from the valence-band top, and states are counted down to −12 eV, or −17 for Cs 5p. A shell may have gaps between its marks, so its centre is a mean and needn't be a level. Weight in a distant band can pull a mark far out, and the centre too.", "The shares of the highest filled and the lowest empty state are means over any states that are degenerate with them. Those within 0.3 eV can differ, since a flatter band nearby can outweigh that state.", "The empty d shell of Cs isn't projected on, so the other atoms' shares take in part of that weight.", "The d shell of Ac is wide enough to take in part of the neighbours' states, so its weight in the filled states can be too high.", "The f shell of Ac is empty in the free atom, so its count is mixed in from other states, and its weight in the filled states depends much on the projection.", "r²SCAN puts the empty f levels of Ac too low, so their share of the lowest empty states can be too high.", "These states are calculated without spin–orbit coupling, which would split Cs 5p.", "The remaining notes are on the crystal's structure and ground state.", "In a wide-gap oxide of Ti, V, Nb, Ta, Mo or W, the gap in r²SCAN is typically 0 to 15% below the measured edge of absorption, by our tests."], "caution": "Some of these results are doubtful; see the notes after them.", "structure": {"cell": {"a": 6.365, "b": 6.136, "c": 8.116, "beta": 106.58}, "sites": [["Cs", "2e", 0.1952, 0.25, 0.4249], ["Ac", "2e", 0.2806, 0.25, 0.945], ["Ti", "2e", 0.7458, 0.25, 0.8365], ["O", "2e", 0.9295, 0.25, 0.7021], ["O", "2e", 0.9352, 0.25, 0.0474], ["O", "4f", 0.4419, 0.5207, 0.1735]], "relaxed_in": "r²SCAN", "starting_structure": "a calculated one from the Alexandria database"}, "values": {"filled_shells": {"Cs 5p": {"electrons_per_atom": 5.9, "centre_eV": -6.65, "lower_mark_eV": -6.8, "upper_mark_eV": -6.4}, "Ac 6d": {"electrons_per_atom": 1.1, "centre_eV": -1.71, "lower_mark_eV": -3.3, "upper_mark_eV": -0.7}, "Ac 5f": {"electrons_per_atom": 0.4, "centre_eV": -1.19, "lower_mark_eV": -3.5, "upper_mark_eV": -0.2}, "Ti 3d": {"electrons_per_atom": 2.1, "centre_eV": -1.8, "lower_mark_eV": -2.5, "upper_mark_eV": -1.1}, "O 2p": {"electrons_per_atom": 4.9, "centre_eV": -1.21, "lower_mark_eV": -2.2, "upper_mark_eV": -0.2}}, "shares_within_0.3_eV_of_the_valence_band_top_percent": {"O 2p": 93, "Ac 5f": 2, "Ac 6d": 1, "Ti 3d": 1, "the rest": 4}, "shares_within_0.3_eV_of_the_conduction_band_bottom_percent": {"Ti 3d": 11, "Ac 6d": 5, "O 2p": 4, "Ac 5f": 3, "the rest": 77}, "shares_of_the_highest_filled_state_percent": {"O 2p": 93, "Ac 5f": 2, "Ac 6d": 1, "the rest": 4}, "shares_of_the_lowest_empty_state_percent": {"Ti 3d": 5, "Ac 6d": 4, "O 2p": 3, "Ac 5f": 2, "the rest": 86}}, "ground_state": {"method": "r²SCAN", "program": "our DFT code", "energy_above_hull_meV_per_atom": 68, "magnetic_order": "none"}, "notes_on_the_results": {"notes": ["The highest energy at which Cs 5p holds most of the states is −6.41 eV, and the next band begins 3.80 eV above that.", "The rest of the states lies in shells that aren't named, such as most elements' outer s, or in no orbital, as between the atoms. At the conduction-band bottom it is so large that the named shells are a poor description. Most metals' empty p shells aren't projected on, so their neighbours' counts and shares take in part of that weight."]}, "run_times": {"this_property": ["Our DFT code, r²SCAN single point with density of states (14 atoms, 4×4×4 k-mesh, 567-point k-mesh for the density of states): 48 s on 16 vCPUs (Intel Xeon)."]}}